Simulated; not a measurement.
{"formula": "Ti4GeSi3", "space_group": "P2_1/m", "property": "a calculation that gave no result", "of": {"calculation": "a search for hops in a learned potential", "settings": {"ion": "Ti", "by": "vacancy"}}, "method": {"name": "a search for hops in a learned potential, for the crystal as relaxed in r²SCAN", "program": "UPET 0.3.1, and the DFT code"}, "structure": {"cell": {"a": 5.018, "b": 3.649, "c": 13.133, "beta": 90.07}, "sites": [["Ti", "2e", 0.1252, 0.25, 0.0842], ["Ti", "2e", 0.1288, 0.25, 0.5871], ["Ti", "2e", 0.3662, 0.25, 0.8399], ["Ti", "2e", 0.3715, 0.25, 0.3413], ["Ge", "2e", 0.847, 0.25, 0.7737], ["Si", "2e", 0.6423, 0.25, 0.0223], ["Si", "2e", 0.6446, 0.25, 0.5214], ["Si", "2e", 0.8465, 0.25, 0.2735]], "relaxed_in": "r²SCAN", "starting_structure": "an ordered model of a disordered alloy, made by putting other elements into a structure from the Materials Project or the Crystallography Open Database and relaxing it with the learned potential PET-OMat"}, "ground_state": {"method": "r²SCAN", "program": "dft", "energy_above_hull_meV_per_atom": 14, "magnetic_order": "none"}, "notes_on_the_results": {"notes": ["No barrier is given for Ti by vacancies, since the lowest path that was found between Ti's own sites needs a hop of 3.13 Å, while Si's lie 2.55 Å from them, so that a cycle of jumps through those, which isn't tried, may be lower. So DFT had no sound path to calculate. The search ran in the learned potential PET-MAD, in a supercell of 64 atoms that repeats every 8.9 Å, with the crystal's lattice held. The vacancy and its saddles were then relaxed again in a cell of 256 atoms (16.5 Å), whose energies are given. The vacancy is lowest at Ti3. It is 0.02 eV higher at Ti4, 0.14 eV higher at Ti1 and 0.33 eV higher at Ti2. Energies are counted from the vacancy's lowest form. The vacancy's lowest hops are one from Ti1 to Ti1, of 3.13 Å, with its saddle at 2.80 eV; one from Ti2 to Ti2, of 3.20 Å, at 3.19 eV; one from Ti3 to Ti4, of 3.28 Å, at 3.27 eV; one from Ti4 to Ti2, of 3.24 Å, at 3.33 eV; one from Ti3 to Ti1, of 3.23 Å, at 3.33 eV. Of 18 candidate hops, 9 were followed to a saddle. As the potential relaxes them, without DFT, the hops that it followed to a saddle cross the crystal along b at 2.80 eV, which fails a check and may be far off. That figure doesn't count as a value. Every barrier, place, length and energy here, but the perfect crystal's, comes from structures that the learned potential relaxed and DFT didn't. Within one search, any second potential only recalculates the energies, with no atom moved, and its figures aren't given here."]}, "run_times": {"this_calculation": ["The learned potential PET-MAD, relaxations and nudged elastic bands for a vacancy's hops (63 atoms, at least 9 paths, minima and saddles relaxed again with 255 atoms): 4.6 min on 16 vCPUs (Intel Xeon)."]}}